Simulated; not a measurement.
{"fragment": "ZnF", "formula": "ZnF", "face": "Mo(110)", "about": "Part of a network of reactions for the thermal atomic layer deposition of Mo on itself. The slab was cut from the crystal at rev-vdW-DF2's lattice (a = 3.149 Å), and is 6.7 Å thick, with its lowest 50% of atoms held. In rev-vdW-DF2's tests of this slab with Cl, CO and an adatom, a finer k-mesh than the energies' moved an energy of adsorption by up to 0.03 eV (1.5%), a wider cell (where the site was the same) by 0.02 eV (0.8%), and more held layers by 0.02 eV (0.9%), where the percentages are of those energies' mean size. ", "method": "Plane-wave PAW DFT. rev-vdW-DF2 made the structures and vibrations, from starts that learned potentials proposed, and r²SCAN+rVV10, optB88-vdW and RPBE are single points on those structures. optB88-vdW is close kin to rev-vdW-DF2, so their agreement shows little, and RPBE has no dispersion, so it binds large fragments too weakly. A star marks what is adsorbed. Each fragment is alone in its cell on a clean face, where a film that grows is crowded and rough. Energies are electronic, with no zero-point energy unless they say so. The slab is Mo64, with its lowest 32 atoms held, in a cell of 1.12 nm² by 22.5 Å, with a dipole correction. Its k-mesh is 2×2 shifted for structures and 3×3 for energies, which are extrapolated from a Gaussian smearing of 0.2 eV. Each energy had a search for lower electronic states. rev-vdW-DF2's also tested for a magnet, and the other methods have spin only where it found one. Free molecules and solids were relaxed in rev-vdW-DF2 too, in cells and meshes of their own, and each method has one cutoff for them and the slab. Atoms count as bonded within 1.22 times the sum of their covalent radii plus 0.1 Å, and hollows of different stacking aren't told apart. Wavenumbers are with the slab held still, so by the reduced mass the stretch of a bond to one of its atoms is too low, by up to about half where that atom is much the lighter.", "search": "The learned potential PET-MAD relaxed 40 starts, which were made by docking it at random sites. It then tried 16 changes to the lowest. Another learned potential relaxed 48 more starts. DFT relaxed 4 of the proposed structures.", "known_errors": ["Against 9 binding energies of H, O and small molecules on Ru, Rh and Ir, derived from measurements, the mean absolute error was 0.33 eV (29% of the mean size) in rev-vdW-DF2, 0.49 (43%) in r²SCAN+rVV10, 0.33 (29%) in optB88-vdW and 0.29 (25%) in RPBE. In rev-vdW-DF2, all of them were too strong. RPBE's error is mostly that of NH₃ and two alkanes, which it binds too weakly or not at all. In rev-vdW-DF2, 7 differences between them of over 0.2 eV (0.61 on average) were 25% off, and 100% had the right sign. So rev-vdW-DF2 missed our pass mark (0.2 eV and 25%, with differences under 50% off and 85% right in sign). Trends between faces are barely tested. No measured case had a halogen, a precursor or a large ligand, or was on Mo or a compound.", "In all 26 whole reactions that were checked against tabulated enthalpies (of metal halides, carbonyls and RuO₄), all four methods put the way from the gaseous precursor to the film too far uphill, by a mean 1.6 to 1.9 eV a molecule (47% to 57% of the mean size). Their spread doesn't show this error, and how it's shared among the steps is unknown.", "A random 75 early fragments were searched again, about three times as hard and from another seed. In rev-vdW-DF2 that found a state over 0.1 eV lower (3% of a mean formation energy) in 6 of them, by at most 0.8 eV. The larger ones among them had had about 50 to 65 starts on PET-MAD, where later ones have 112."], "first_starts_that_became_something_else_on_PET-MAD": {"Zn* + F*": 25}, "formation_energy_eV": {"reaction": "Zn(solid) + HF(g) → ZnF* + 0.5 H2(g)", "rev-vdW-DF2": -1.35, "r²SCAN+rVV10": -1.32, "optB88-vdW": -1.47, "RPBE": -1.07, "range": "0.40 eV, 31% of their mean size (0.15 eV without RPBE)", "signs": "agree"}, "in_rev-vdW-DF2": {"bonded": "Zn to 3 Mo; F to 1 Mo", "bonds_to_the_slab_Å": {"Zn1–Mo(s)": [2.7, 2.75, 2.75], "F2–Mo(s)": [2.05]}, "own_bonds_Å": {"Zn1–F2": 2.16}, "bader_charge_e": -0.55, "bader_charges_e": {"Zn1": 0.18, "F2": -0.72}, "work_function_eV": {"clean": 4.84, "with_it": 4.75}, "d_band_centre_of_the_bonded_atoms_when_clean_eV": -0.21, "largest_move_of_a_slab_atom_Å": 0.21, "wavenumbers_cm-1": "61 78 92 139 178 365", "poses_and_their_eV_above_it_on_the_structures_mesh": [["Zn to 3 Mo; F to 1 Mo", 0.0], ["Zn to 4 Mo; F to 1 Mo", 0.08], ["Zn to 3 Mo", 0.36]], "structure_Å": "Zn1 0.00 0.00 2.08; F2 1.76 -1.25 2.16; Mo(s) -0.56 -1.64 -0.05; Mo(s) -1.46 1.03 0.06; Mo(s) 1.35 1.07 -0.05; Mo(s) 2.25 -1.59 0.20"}, "doubts": ["Some of these results are doubtful; see the notes after them."], "notes_on_the_results": {"doubts": ["In DFT 1 of its 4 starts didn't stay whole, and the lowest of those became Zn* + F*, so this minimum may be a high and short-lived one, whose energy is no guide to how strongly the face binds it."]}, "run_times": ["a search for a fragment's poses with the learned potential PET-MAD (66 atoms): 89 s on 16 vCPUs (Intel Xeon).", "relaxations with a learned potential, and not DFT (66 atoms): 3 s on one shared H100.", "rev-vdW-DF2 relaxation of a slab, 5 runs (64 to 66 atoms): 29 to 265 s each on 16 vCPUs (AMD EPYC, Intel Xeon).", "rev-vdW-DF2 single point on a slab, with a search for lower electronic states, 4 runs (64 to 66 atoms): 19 to 381 s each on 16 vCPUs (AMD EPYC, Intel Xeon).", "r²SCAN+rVV10 single point on a slab, with a search for lower electronic states, 2 runs (64 to 66 atoms): 115 to 123 s each on 16 vCPUs (AMD EPYC).", "optB88-vdW single point on a slab, with a search for lower electronic states, 2 runs (64 to 66 atoms): 37 to 55 s each on 16 vCPUs (AMD EPYC).", "RPBE single point on a slab, with a search for lower electronic states, 2 runs (64 to 66 atoms): 32 to 82 s each on 16 vCPUs (AMD EPYC, Intel Xeon).", "rev-vdW-DF2 force constants of an adsorbate by finite differences in the DFT code (66 atoms): 202 s on 16 vCPUs (AMD EPYC)."]}